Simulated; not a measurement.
{"material": "amorphous Ge₃₃Te₄₉S₁₈", "nominal_atomic_percent": {"Ge": 33.0, "S": 18.0, "Te": 49.0}, "how_its_cells_were_made": "A learned potential (a NEP) cooled 6 melts of about 100 atoms (starting temperature 1200 K) at 0.7 K/ps, under 0.3 GPa, and another, PET-MAD, annealed them. VASP, in r²SCAN+rVV10 without spin, then relaxed each glass's atoms and volume at 0 K. The melts were cooled under a load, which was chosen to bring six trial glasses near their measured densities. So fast a quench leaves more disorder than a real glass has, and the composition may really crystallise or unmix.", "cell": "Number 3 of 6. One cell's values scatter about the glass's.", "atoms_in_the_cell": {"Ge": 33, "S": 18, "Te": 49}, "structure": {"method": "A learned potential's quench, last relaxed in r²SCAN+rVV10 by our DFT code.", "cubic_cell_side_angstrom": 14.708, "positions_angstrom": {"Ge": [[11.97, 13.28, 3.65], [1.01, 1.97, 12.91], [7.54, 12.76, 1.3], [6.44, 0.52, 9.42], [1.32, 7.26, 4.02], [1.97, 2.05, 9.5], [12.48, 0.66, 6.87], [4.03, 0.76, 6.89], [5.02, 2.92, 3.64], [9.7, 5.35, 3.86], [6.64, 6.46, 11.5], [11.39, 7.37, 0.82], [12.85, 4.59, 4.56], [7.92, 1.3, 11.23], [0.11, 13.11, 1.11], [2.72, 8.69, 11.34], [0.64, 2.39, 6.04], [14.39, 10.4, 9.35], [0.03, 11.81, 12.46], [7.89, 7.74, 1.64], [1.23, 10.53, 2.56], [8.73, 7.51, 8.81], [4.53, 10.56, 1.49], [3.24, 5.05, 11.1], [4.48, 11.53, 9.95], [11.75, 3.97, 6.72], [5.71, 8.58, 2.54], [12.19, 14.27, 12.24], [4.42, 6.43, 4.63], [11.76, 12.08, 7.66], [9.65, 4.3, 10.63], [7.15, 0.54, 1.37], [10.1, 14.18, 13.68]], "S": [[0.17, 1.58, 10.74], [12.21, 14.06, 8.63], [11.54, 4.44, 2.77], [13.39, 2.62, 7.64], [1.57, 12.73, 2.89], [0.19, 12.35, 10.29], [5.62, 4.59, 5.07], [13.62, 10.86, 7.31], [5.78, 8.23, 4.79], [1.67, 9.54, 4.46], [12.68, 12.23, 13.23], [8.59, 7.54, 11.04], [0.11, 3.66, 4.17], [2.25, 0.22, 8.18], [3.27, 10.92, 11.7], [2.62, 6.62, 5.9], [10.99, 9.08, 14.2], [2.53, 9.88, 0.8]], "Te": [[8.03, 13.56, 12.19], [5.63, 7.58, 13.59], [3.79, 2.49, 11.37], [7.17, 11.5, 3.54], [13.1, 1.63, 13.89], [6.84, 9.06, 7.85], [4.61, 14.0, 10.81], [11.04, 8.67, 8.36], [3.38, 11.01, 7.64], [10.13, 5.29, 14.28], [5.41, 13.23, 6.5], [14.06, 14.31, 5.15], [10.28, 1.82, 10.23], [5.81, 11.79, 14.27], [6.67, 10.23, 10.35], [10.1, 1.53, 6.14], [13.78, 7.36, 1.74], [0.75, 5.34, 10.32], [3.81, 6.69, 2.15], [13.31, 7.16, 5.14], [10.51, 0.85, 3.51], [7.75, 13.52, 7.95], [4.49, 12.29, 3.43], [10.01, 12.3, 0.81], [1.75, 8.92, 8.69], [1.64, 13.41, 13.69], [7.55, 4.02, 12.35], [5.67, 2.46, 7.87], [2.06, 4.07, 7.8], [13.65, 10.66, 1.4], [4.9, 6.36, 9.54], [2.94, 5.93, 13.55], [4.72, 0.86, 0.47], [10.44, 11.97, 5.48], [10.07, 8.1, 3.05], [8.02, 5.09, 1.69], [0.31, 4.85, 13.15], [12.9, 6.2, 7.81], [8.79, 4.98, 8.21], [8.51, 8.73, 14.01], [4.34, 3.53, 1.18], [7.23, 1.55, 3.78], [10.18, 11.2, 9.46], [11.68, 5.47, 11.72], [12.99, 8.78, 10.85], [13.85, 0.78, 1.71], [3.03, 1.38, 4.55], [9.22, 1.66, 0.17], [0.31, 9.17, 12.79]]}}, "density": {"method": "The volume that VASP's r²SCAN+rVV10 gave after the learned potential's quench.", "known_error": "It was about 4% under the measured density in 32 chalcogenide glasses and films.", "g_per_cm3": 4.81}, "thermal_conductivity": {"method": "Calculated by the harmonic theory of Allen and Feldman, in r²SCAN+rVV10 without spin, by our plane-wave PAW DFT code. That relaxed the cell's atoms again at its volume, to 0.003 eV/Å, and found its force constants by perturbation theory, at 300 eV and Γ. They were interpolated to 4×4×4 wavevectors. The long-ranged forces of the Born charges are left out in this cell, where the filled and empty levels at that k-point, which may be a defect's, lie within 0.5 eV, and the levels there are smeared by 0.05 eV. A mode's diffusivity sums its couplings to the others by the heat flux, and we gave that sum's delta function a Gaussian's standard deviation of 0.37 meV, which is four spacings of the lower half of the modes. The modes have Bose–Einstein statistics, and the structure is frozen at every temperature. Anharmonicity, the long free paths of sound waves, any electrons' heat and a film's interfaces are left out.", "known_error": "It usually reads low, and it failed its check on changes. For about 35 chalcogenide glasses and films at room temperature, it gave a median of about 0.75 of the measured value, and 0.6 to 1.15 for eight in ten. Most bulk selenides read about 0.7, as did Ge₂Sb₂Te₅, the best-measured film, while one laboratory's films and two Te-rich glasses mostly read high. It followed the changes among bulk Ge–Ga–Se glasses, but among like tellurides it did worse than assuming none. Other temperatures are unchecked, and many such glasses soften or crystallise below 600 K.", "cautions": ["Some of these results are doubtful; see the notes after them."], "at_300_k_w_per_m_k": 0.138, "along_x_y_and_z_at_300_k_w_per_m_k": [0.159, 0.145, 0.109], "by_temperature_w_per_m_k": {"100 K": 0.128, "150 K": 0.134, "200 K": 0.136, "250 K": 0.137, "300 K": 0.138, "400 K": 0.138, "500 K": 0.139, "600 K": 0.139}, "notes_on_the_results": {"cautions": ["In this cell, some interpolated modes away from Γ are imaginary, and are left out.", "In this cell, halving or doubling the Gaussian changes the value at 300 K by 11%.", "In this cell, halving or doubling the Gaussian changes the value at 100 K by 13%."]}}, "run_times": ["r²SCAN+rVV10 relaxation, perturbation theory and Allen–Feldman sums in our DFT code (100 atoms): 912 s on 16 vCPUs (AMD EPYC)."]}